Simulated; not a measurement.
{"formula": "AgGaO2", "space_group": "R3m", "property": "relaxed structure and formation energy", "method": {"name": "r²SCAN", "program": "dft", "known_error": "On oxides and halides in our tests, it missed measured formation enthalpies by 0.07 eV per atom and volumes by 1% on average. Its competing phases and elements may have used any of our builds. Put on one zero, their energies agreed within 0.13 meV per atom in nine of ten, but about one magnetic run in fifty ended in another state."}, "notes": ["A learned potential took the relaxation's first steps, and DFT finished it. No distortion of lower symmetry was looked for, except any that an order of spins or orbitals brings, so the crystal may be unstable against one.", "The hull is built from a list of measured and predicted phases of these elements, in the same method. Most of those were relaxed by a learned potential and then loosely by DFT, which in a few left the potential's cell as it was.", "In our tests the cohesive energies of 22 transition metals missed by 0.4 eV per atom on average, and a compound carries its elements' errors in proportion.", "A label such as O1 counts that element's sites, in the structure's order.", "The formation energy is relative to fcc Ag, α-Ga and O₂ molecules.", "The relaxed crystal is itself among the listed phases, one from the Materials Project.", "r²SCAN puts Cu's and Ag's filled d levels too high, so such a compound's gap is typically 0.8 to 1.5 eV too narrow, and can close."], "values": {"formation_energy_eV_per_atom": -1.341, "energy_above_hull_meV_per_atom": 81, "cohesive_energy_eV_per_atom": 4.19, "band_gap_eV": 0.86, "gap_is_direct": false, "least_direct_gap_eV": 1.65, "density_g_per_cm3": 7.5, "volume_Å3_per_atom": 11.6, "magnetic_order": "none", "dimensions_of_bonding": 3, "is_polar": true, "nearest_neighbours_Å": {"Ga–O": 1.97, "Ag–O": 2.16}, "neighbours": {"Ag": "4 O (1 at 2.16 and 3 at 2.55 Å) and 6 Ag at 2.96 Å", "Ga": "6 O (3 at 1.97 and 3 at 2.02 Å) [GaO₆ octahedron, angles 84 to 97°]", "O1": "3 Ga at 2.02 Å and 3 Ag at 2.55 Å", "O2": "3 Ga at 1.97 Å and 1 Ag at 2.16 Å"}, "shortest_distances_of_other_pairs_Å": {"Ga–Ga": 2.96, "Ag–Ga": 2.97}, "lowest_mixture_of_other_formulas": [{"formula": "Ga2O3", "space_group": "C2/m", "share_of_atoms": 0.625, "formation_energy_eV_per_atom": -2.087, "structure_is_from": "the Materials Project"}, {"formula": "Ag2O", "space_group": "Pn-3m", "share_of_atoms": 0.375, "formation_energy_eV_per_atom": -0.148, "structure_is_from": "the Materials Project"}], "energy_above_that_mixture_meV_per_atom": 18}, "measured": ["Measured on AgGaO2 (β, cristobalite type): band gap 2.18 eV.", "Measured on AgGaO2 (β, cristobalite structure, Pna21): band gap 2.18 eV.", "Measured on AgGaO2 (β, Pna21): band gap 2.1 eV.", "Measured on AgGaO2 (Pna21): band gap 2.2 eV (powder).", "Measured on AgGaO2 (R-3m): optical gap 2.38 eV (optical onset).", "Measured on GaAgO2 (Pna21): volume 13.59 Å³/atom (293 K, diffraction)."], "structure": {"cell": {"a": 2.959, "c": 18.361}, "sites": [["Ag", "3a", 0, 0, 0], ["Ga", "3a", 0, 0, 0.162], ["O", "3a", 0, 0, 0.4366], ["O", "3a", 0, 0, 0.8821]], "relaxed_in": "r²SCAN", "before_relaxation": {"source": "a calculated one from the Alexandria database", "space_group": "R3m", "cell": {"a": 3.009, "c": 18.598}, "sites": [["Ag", "3a", 0, 0, 0], ["Ga", "3a", 0, 0, 0.1621], ["O", "3a", 0, 0, 0.4369], ["O", "3a", 0, 0, 0.8822]]}}, "notes_on_the_results": {"notes": ["Through its 4 O, Ag shares a face with 1 Ga, and corners with 6 Ag (Ag–O–Ag 71°) and 9 Ga. Through its 6 O, Ga shares a face with 1 Ag, edges with 6 Ga, and corners with 9 Ag.", "The crystal lies 81 meV per atom above another structure of this formula, one from the Materials Project in space group P6_3/mmc. That structure has a formation energy of −1.423 eV per atom and 12.0 Å³ per atom, and is listed with 8 atoms in its primitive cell. On its own mesh of k-points, that structure's gap is 1.1 eV in r²SCAN. The Materials Project or the COD lists a sample in that space group.", "No lower state came from starting with parallel or opposed spins.", "The band gap is indirect, from the zone-boundary point k = (0.5, 0, 0.5) to Γ. The least direct gap lies at Γ. Here k is in the reciprocal axes of the conventional cell."]}, "run_times": {"relaxation_and_ground_state": ["The learned potential PET-MAD, first guess at the structure, which DFT may not use (4 atoms): 15 s on 4 vCPUs (AMD EPYC).", "r²SCAN single point, 5 runs: from 5 s (4 atoms, 392 k-points, light settings) to 10 s (8 atoms, 196 k-points, spin-polarised, light settings) on 4 vCPUs (AMD EPYC), summing to 33 s.", "r²SCAN relaxation (4 atoms, 400 k-points, 6 steps): 8 s on 4 vCPUs (AMD EPYC).", "r²SCAN single point with band energies, 3 runs (4 atoms, 578 k-points): from 4 s (bands at 28 k-points) to 5 s (bands at 267 k-points) on 4 vCPUs (AMD EPYC), summing to 13 s.", "Together these used 4.6 vCPU-minutes."]}}